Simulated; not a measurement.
{"formula": "AgZnInTe3", "space_group": "Cm", "property": "point defect", "of": {"defect": "Mg on In's site"}, "method": {"name": "HSE06 supercell at one k-point, with the atoms held where r²SCAN+rVV10 left them after a search in PBEsol, and corrected for its size", "program": "VASP 6.6.1, with our DFT code for the band gap and the permittivities, and pydefect 0.10.1 for the correction", "known_error": "Only two deep acceptors' levels were checked, which were 0.06 and 0.13 eV deeper than measured."}, "notes": ["Charges from +1 to −1 were calculated, in a supercell of 48 atoms whose images lie 10.9 Å apart. There, at one mean-value k-point, away from Γ, VASP relaxed eight defect structures with PBEsol, and then, with r²SCAN+rVV10, the best at each charge that the defect held. A relaxation stops, often at its first step in the second functional, once it is predicted to gain under 4 meV more in the first or 8 meV in the second, and that gain is counted. One that runs out of steps may have up to 50 meV left. The size correction (after Kumagai and Oba) uses a static permittivity of 11.3 to 12.0 by axis.", "Only the nearest neighbours are listed, so longer bonds may be left out.", "A shallow level's depth isn't the hybrid's own, since the model takes its mass and permittivity from the study in r²SCAN.", "The remaining notes are on the crystal's structure and ground state.", "r²SCAN+rVV10 puts Cu's and Ag's filled d levels too high, so such a compound's gap is typically 0.6 to 1.1 eV too narrow, and can close.", "With spin–orbit coupling a gap in r²SCAN+rVV10 is usually too narrow, so it needn't be nearer the real one than the gap without."], "structure": {"cell": {"a": 14.823, "b": 4.45, "c": 6.367, "beta": 115.52}, "sites": [["Ag", "2a", 0, 0, 0], ["Zn", "2a", 0.3389, 0, 0.3382], ["In", "2a", 0.6688, 0, 0.6552], ["Te", "2a", 0.1746, 0, 0.9364], ["Te", "2a", 0.4945, 0, 0.2489], ["Te", "2a", 0.8377, 0, 0.5656]], "relaxed_in": "r²SCAN+rVV10", "starting_structure": "a calculated one, made by putting other elements into a structure from the Materials Project or the Crystallography Open Database and relaxing it with the learned potential PET-OMat"}, "values": {"host_band_gap_eV": 1.02, "stable_charges": [0, -1], "transition_levels": [{"charges": "0/-1", "above_valence_band_eV": 0.03, "below_conduction_band_eV": 0.99, "kind": "shallow acceptor"}]}, "ground_state": {"method": "r²SCAN+rVV10", "program": "our DFT code", "energy_above_hull_meV_per_atom": 14, "magnetic_order": "none"}, "notes_on_the_results": {"notes": ["VASP then ran HSE06 on two of the defect's structures and on the perfect cell, with the atoms held. Those are the states that were stable in r²SCAN or might become so, and the hybrid hasn't tested any other charge. The valence-band top is the perfect cell's highest level, moved by r²SCAN's step from its k-point to the true top, and the gap of 1.0 eV is HSE06's by our DFT code. These values leave out spin–orbit coupling, which narrows the ground state's gap by 0.12 eV.", "As the Fermi level rises through the gap, the defect's charge goes from 0 to −1. (0/−1) is shallow: no deeper state of its hole was found, and a hydrogen-like model with a calculated band mass of 0.29 free-electron masses binds it by roughly 0.029 eV. No positive state was found to be stable in the gap.", "Counting from the valence-band top, the study from r²SCAN+rVV10's energies, in the same gap, has (0/−1) shallow, about 0.029 eV from the valence-band top by a hydrogen-like model.", "At a charge of −1, it has 4 Te at 2.72 to 2.80 Å, where In had 4 Te at 2.76 to 2.83 Å."]}, "run_times": {"this_property": ["Our DFT code, r²SCAN single point, 2 runs (6 atoms): 9 s (48 k-points) and 20 s (192 k-points) on 4 vCPUs (AMD EPYC).", "Our DFT code, r²SCAN single point with band energies (6 atoms, 135 k-points, bands at 164 k-points): 15 s on 16 vCPUs (AMD EPYC).", "Our DFT code, r²SCAN single point with band energies, 2 runs (6 atoms, 135 k-points): 21 s (bands at 16 k-points) and 30 s (bands at 4 k-points) on 4 vCPUs (AMD EPYC).", "Our DFT code, HSE06 single point with band energies (6 atoms, 72 k-points, bands at 1 k-point): 72 s on 16 vCPUs (AMD EPYC).", "Our DFT code, HSE06 single point (6 atoms, 72 k-points): 63 s on 16 vCPUs (AMD EPYC).", "Our DFT code, r²SCAN DFPT Γ-point phonons, permittivity and Born charges with their ground state (6 atoms, 192 k-points, further k-points of its own for the field's response): 1.7 min on 16 vCPUs (AMD EPYC).", "pydefect, finite-size charge corrections, 15 runs: 2 to 3 s each on 4 vCPUs (AMD EPYC), summing to 33 s.", "Its runs, timed or not, include those on the perfect crystal, and the semilocal search for the defect's structures."]}}